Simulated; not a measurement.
{"property": "core-level binding energies and their shifts (XPS)", "surface": "bare Cu(111)", "species": "Me2S2 (dimethyl disulfide), after a reaction on the surface. It is split into 2 × CH3S (bonded to the surface's Cu). Within the adsorbate 1 S–S bond opened.", "structure_from": "r²SCAN+rVV10 in our DFT code relaxed it, after a search with a learned potential. That search was for the whole adsorbate and met this product on the way, so other products may lie lower, and the barrier to it wasn't calculated. In that functional it lies at -2.72 eV from the clean slab and the free adsorbate.", "series": ["Core levels of the products of the adsorption of Me2S2 on the metals, nitrides and oxides that meet in selective deposition, changing the surface"], "slab": "The slab was cut from the bulk crystal, with 4 atomic layers. The lowest 2 are held at the bulk's places. Here its cell has 64 Cu, 2 C, 2 S and 6 H in all, on 0.88 nm², which makes 1.14 of the added species per nm².", "definition": "A binding energy is the energy that takes one electron out of that atom's core shell, with the other electrons relaxed and the nuclei held, as in the main line of an X-ray photoelectron spectrum (XPS). It counts from the Fermi level. For a shift from a gas, the clean face's work function is added. A shift is this line less the other, so that a positive one is a higher binding energy. Its initial-state part is the change in the depth of the shell's Kohn–Sham level without a hole, and its final-state part is the rest, which is negative where the hole is better screened. Satellites, multiplets and vibrations are left out.", "method": "Plane-wave PAW DFT in VASP 6.6.1, in r²SCAN, RPBE and PBEsol, all on that one structure, with a cutoff of 450 eV, real-space projectors, Gaussian smearing of 0.15 eV, a shifted 4×4 mesh, and the Coulomb kernel cut off across the vacuum. The PAW files are Cu, C, S_GW and H. Each energy is the difference of two self-consistent total energies, with and without the hole (ΔSCF). The hole is spherical and has no spin, and the rest of the core is frozen. The runs have no spin. The electron goes to the Fermi level. Our own classical correction, for a charge and its mirror image with the calculated dipole, takes out the repulsion of the hole's periodic images. Charges are Bader's, from critic2, and count the hole's own. They're only a rough guide to a shift, since a hole makes its atom's basin swell, and the border between two atoms of one element moves easily. So a species' gain of Bader electrons overstates what the hole draws from the slab, most of all where its atom is bonded to the surface. A bond here is a distance within about 0.4 Å of the sum of two covalent radii.", "scale": "The calculation gives only differences, so each functional is made to match one measured line of each element, which no shift depends on: S 2p3/2 at 170.2 eV in H2S gas (as given by Jolly, 1980); C 1s at 290.84 eV in CH4 gas (as given by Wang and Chong, 2025); Cu 2p3/2 at 932.7 eV from the Fermi level in copper (as given by the X-Ray Data Booklet).", "known_errors": "Our lab check was on faces of metals, clean and with atoms or small molecules. r²SCAN missed 19 measured shifts of the substrate's own top atoms by 0.07 eV on average, or 20% of their mean size (RPBE by 0.06 eV and PBEsol by 0.06 eV), and by 0.1 at most, and had the right sign in 15 of the 15 of 0.2 eV or more. It missed 34 binding energies by 0.20 eV on average, or 0.05% (RPBE by 0.26 eV and PBEsol by 0.27 eV), and by 0.7 at most. In a change of those from one species or surface to another it missed by 0.29 eV, or 23% of the changes' mean size. That met our own marks. It had no case like this one, with such a species on this sort of substrate, so these values' errors may be larger. On the molecules by which we chose the PAW files, r²SCAN's shifts differed on average from those of all-electron PySCF, whose whole core relaxes, by 0.29 eV for S (6%; 6 molecules; 0.05 eV in the final-state part alone), 0.05 eV for C (1%; 10 molecules; 0.03 eV in the final-state part alone) and 0.09 eV for Cu (16%; 3 molecules; 0.10 eV in the final-state part alone). In tests on Al, Cu or Ru, a line moved by 0.02 eV on average and 0.07 at most with the holes twice as far apart, at the same coverage (6 holes, in PBEsol); by 0.01 eV on average and 0.02 at most with a finer k-mesh (6 holes, in PBEsol); by 0.04 eV on average and 0.14 at most with a cutoff of 600 eV and exact projectors (6 holes, in r²SCAN). At the top of a tall species the holes' distance moved one by 0.11 eV. No thicker slab of a metal was tested. No shift of a surface species from a free molecule was checked against measurements, and such a one also has the error of the face's vacuum level. The lines are for this coverage, and include the field of the species in the other cells. In three PBEsol tests outside metals, a quarter of the coverage moved a line by 0.14 to 0.37 eV, or 14 to 27% of the species' change to the vacuum level. A line also depends on its structure: bonds 0.02 Å shorter moved one molecule's Hf 4f by 0.22 eV.", "substrate": {"about": "Its own lines are of a hole in a supercell of 64 atoms of the bulk crystal, at the slab's calculated lattice. The scales' crystals have lattices of their own, so even a pure metal's line can differ a little from the one that sets its scale.", "binding_energy_eV": {"Cu 2p3/2": {"r²SCAN": 932.8, "RPBE": 932.81, "PBEsol": 932.81}}, "clean_face's_work_function_eV": {"r²SCAN": 4.85, "RPBE": 4.61, "PBEsol": 4.92}, "work_function_with_the_species_in_r²SCAN_eV": 4.18}, "lines": [{"line": "S 2p3/2", "atom": "S1", "which_is": "S in CH3S, bonded to C, and to 2 Cu of the surface", "atoms_like_it_with_itself": 2, "bond_lengths_ang": {"C": [1.84], "surface Cu": [2.26, 2.26]}, "height_over_the_clean_face's_outermost_heavy_atom_ang": 1.9, "binding_energy_eV": {"r²SCAN": 161.74, "RPBE": 161.82, "PBEsol": 161.87}, "shifts": [{"from": "free Me2S2's S bonded to C and S", "eV": {"r²SCAN": -2.65, "RPBE": -2.76, "PBEsol": -2.5}, "initial-state_part_in_r²SCAN_eV": 0.47, "final-state_part_in_r²SCAN_eV": -3.12}], "in_r²SCAN": {"bader_charge_without_and_with_the_hole_e": [-0.39, -0.3], "species'_gain_of_bader_electrons_with_the_hole": 0.72, "correction_for_the_hole's_images_already_included_eV": -0.01}}, {"line": "C 1s", "atom": "C2", "which_is": "C in CH3S, bonded to 3 H and S", "atoms_like_it_with_itself": 2, "bond_lengths_ang": {"H": [1.09, 1.09, 1.09], "S": [1.84]}, "height_over_the_clean_face's_outermost_heavy_atom_ang": 3.0, "binding_energy_eV": {"r²SCAN": 284.52, "RPBE": 284.5, "PBEsol": 284.46}, "shifts": [{"from": "free Me2S2's C bonded to 3 H and S", "eV": {"r²SCAN": -1.71, "RPBE": -1.89, "PBEsol": -1.69}, "initial-state_part_in_r²SCAN_eV": 0.71, "final-state_part_in_r²SCAN_eV": -2.42}], "in_r²SCAN": {"bader_charge_without_and_with_the_hole_e": [-0.16, -1.12], "species'_gain_of_bader_electrons_with_the_hole": 0.64, "correction_for_the_hole's_images_already_included_eV": -0.05}}, {"line": "Cu 2p3/2", "atom": "Cu3", "which_is": "surface Cu bonded to 9 Cu, and to S of the species", "atoms_like_it_with_itself": 4, "bond_lengths_ang": {"Cu": "2.51 to 2.58", "species S": [2.25]}, "height_over_the_clean_face's_outermost_heavy_atom_ang": 0.1, "binding_energy_eV": {"r²SCAN": 932.77, "RPBE": 932.78, "PBEsol": 932.78}, "shifts": [{"from": "the substrate's own line", "eV": {"r²SCAN": -0.03, "RPBE": -0.03, "PBEsol": -0.03}, "initial-state_part_in_r²SCAN_eV": 0.02, "final-state_part_in_r²SCAN_eV": -0.05}], "in_r²SCAN": {"bader_charge_without_and_with_the_hole_e": [0.11, 0.61], "correction_for_the_hole's_images_already_included_eV": 0.0}}], "agreement_of_the_functionals": {"shifts_whose_sign_they_agree_on": 2, "shifts_whose_sign_they_disagree_on": 0, "other_shifts_within_0.1_eV_of_zero_in_one_or_more": 1, "their_mean_span": "0.16 eV, or 11% of the shifts' mean size"}, "clean_face's_top_atoms'_binding_energies_in_r²SCAN_eV": ["Cu bonded to 9 Cu, 0.0 Å deep: 932.48", "Cu bonded to 12 Cu, 2.0 Å deep: 932.77"], "structure": {"about": "In Å, with z along the outward normal. The atoms with lines are numbered, and the rest of the species and the slab's nearest atoms follow.", "cell_ang": [[10.07, 0.0, 0.0], [-5.035, 8.721, 0.0], [0.0, 0.0, 21.0]], "atoms": ["S1 0.00 0.00 0.00", "C2 -3.77 -0.77 1.02", "Cu3 -2.50 -2.25 -1.87", "C 0.03 -1.53 1.02", "S -3.75 -2.30 0.00", "H 0.91 -2.12 0.79", "H -0.87 -2.12 0.83", "H 0.05 -1.21 2.06", "H -3.81 -1.09 2.06", "H -2.86 -0.20 0.84", "H -4.65 -0.17 0.78", "Cu -1.28 -0.06 -1.86", "Cu 1.30 -0.07 -1.84", "Cu -5.07 -2.24 -1.83", "Cu -1.26 -1.53 -3.94", "Cu 0.02 -2.27 -1.96", "Cu -1.24 -4.44 -1.95", "Cu -3.76 -1.54 -3.95", "Cu -2.50 -3.70 -3.95", "Cu -3.77 -4.46 -1.96", "Cu -3.79 -0.05 -1.95", "Cu -5.03 -6.57 -1.96", "Cu -7.55 -2.26 -1.96", "Cu 3.78 -0.05 -1.95", "Cu -2.48 0.64 -3.94", "Cu -5.02 -3.69 -3.94", "Cu 0.01 -3.70 -3.97", "Cu 0.00 -6.60 -1.94", "Cu 1.26 -4.43 -1.94"]}, "run_times": ["the ground state of a slab in VASP, in PBEsol and then RPBE and then r²SCAN (74 atoms): 1,518 s on 16 vCPUs (AMD EPYC).", "a core hole of a slab in VASP, in PBEsol and then RPBE and then r²SCAN, 3 runs (74 atoms): 1,583 to 2,165 s each on 16 vCPUs (AMD EPYC, Intel Xeon)."]}